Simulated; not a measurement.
{"material": "amorphous La₀.₉Zr₀.₁O₁.₅₅ on In₂AsP", "family": "amorphous insulators on silicon, germanium and other cubic channels", "design": {"channel": "In2AsP", "host": "La", "guest": "Zr", "share": 0.1, "nitrogen": 0}, "what": "one cell of amorphous La₀.₉Zr₀.₁O₁.₅₅", "formula": "La32Zr4O56", "method": "Quenched from the melt with the learned potential PET-MAD, which also gave the vibrations, and relaxed with its cell in r²SCAN (our DFT code). The gap with vibrations is from one snapshot, so its difference from the gap at rest is noisy. A gap is at Γ. It passes over one filled level for every 20 anions, and up to as many empty ones that are spread over fewer than ten atoms. The optical permittivity is from r²SCAN in VASP.", "check_against_measurements": {"summary": "This method failed its check, against internal photoemission from one group on 12 channels and photoemission from seven groups on silicon. Between channels, a change in the insulator's conduction edge over the channel's valence edge was 0.68 eV off (root mean square), where 0.5 was allowed and predicting no change gives 0.70. A change of insulator was 0.69 eV off for electrons, against 0.64, and 0.87 for holes, against 0.92. Without silica, both were about twice as far off as predicting no change. Against internal photoemission, the conduction edges of insulators other than silica lay 0.5 eV too low on silicon, on average, and 0.5 eV too high on germanium. Barriers for holes were 0.7 eV too high on average, and Al₂O₃'s and HfO₂'s on silicon 0.9 to 2.3 eV too high. Nine of the alloy channels weren't compared, SiGe among them. The channel's gap, which the barrier for electrons subtracts, is unchecked, as are the density, the permittivity and the bonds.", "properties": {}}, "caveats": ["By our own rule, a cell is partly crystallised if its cations' strongest Bragg peak is over half a perfect crystal's. Glassy ones have 0.15 to 0.4 of it, and some lie between.", "The hybrid's gaps of these glasses can miss those of real films by about 2 eV either way. Silica's is 9.9 eV against a measured 8.9 (Afanas'ev and Stesmans, 2000)."], "quench_ps": 13.8, "partly_crystallised": false, "density_g_cm3": 6.049, "optical_permittivity_zz": 4.198, "gap_ev": {"r2scan": 4.115, "hse06": 5.117, "dielectric_dependent_pbe0": 5.762, "dielectric_dependent_pbe0_with_vibrations": 5.04}, "cations": {"La": {"anions_around": 6.75, "median_bond_angstrom": 2.489}, "Zr": {"anions_around": 6.0, "median_bond_angstrom": 2.099}}, "largest_force_left_ev_angstrom": 0.031, "structure_from_learned_potential": {"lattice_angstrom": [[11.735, 0.0, 0.0], [0.0, 11.735, 0.0], [0.0, 0.0, 11.735]], "sites_fractional": [["La", 0.7663, 0.0767, 0.0088], ["La", 0.7058, 0.3976, 0.9234], ["O", 0.0123, 0.6203, 0.481], ["O", 0.3997, 0.25, 0.3027], ["La", 0.3087, 0.8767, 0.6832], ["O", 0.0796, 0.4181, 0.1342], ["La", 0.2961, 0.6892, 0.3297], ["O", 0.9468, 0.883, 0.06], ["La", 0.9904, 0.3792, 0.7448], ["La", 0.0257, 0.0586, 0.2079], ["O", 0.4902, 0.7779, 0.0513], ["O", 0.6398, 0.1271, 0.6046], ["La", 0.9245, 0.6468, 0.8894], ["Zr", 0.0402, 0.9178, 0.9088], ["O", 0.8474, 0.3669, 0.6024], ["O", 0.3717, 0.6016, 0.5225], ["O", 0.252, 0.6976, 0.1145], ["La", 0.2405, 0.5778, 0.9117], ["O", 0.5789, 0.7531, 0.6852], ["O", 0.9309, 0.8608, 0.7931], ["Zr", 0.0961, 0.7726, 0.1179], ["O", 0.4465, 0.9185, 0.8381], ["O", 0.6516, 0.1145, 0.1775], ["O", 0.3237, 0.4358, 0.7611], ["O", 0.3128, 0.688, 0.7694], ["O", 0.8853, 0.1825, 0.1363], ["O", 0.0226, 0.1843, 0.6444], ["O", 0.099, 0.7628, 0.2937], ["Zr", 0.4306, 0.3578, 0.8774], ["O", 0.5666, 0.2392, 0.931], ["La", 0.4966, 0.2191, 0.124], ["La", 0.9903, 0.2968, 0.0093], ["La", 0.8784, 0.0907, 0.7323], ["La", 0.5439, 0.9234, 0.2016], ["La", 0.5752, 0.7227, 0.4282], ["La", 0.5509, 0.5923, 0.1143], ["O", 0.6443, 0.3934, 0.119], ["O", 0.1273, 0.2803, 0.8563], ["O", 0.1254, 0.3945, 0.5873], ["La", 0.7684, 0.8125, 0.6682], ["O", 0.6943, 0.904, 0.0641], ["La", 0.1812, 0.5872, 0.6053], ["La", 0.8105, 0.7751, 0.1601], ["O", 0.1975, 0.9581, 0.8362], ["O", 0.6233, 0.9641, 0.3963], ["O", 0.7798, 0.7469, 0.4805], ["O", 0.6141, 0.2944, 0.4039], ["O", 0.0866, 0.5553, 0.7858], ["O", 0.8964, 0.4563, 0.9153], ["La", 0.0327, 0.538, 0.2775], ["La", 0.9951, 0.2724, 0.47], ["O", 0.2212, 0.4871, 0.3363], ["O", 0.6105, 0.5247, 0.5225], ["O", 0.8149, 0.2403, 0.8591], ["O", 0.4484, 0.5214, 0.9474], ["O", 0.1095, 0.1816, 0.3385], ["O", 0.8424, 0.1601, 0.3932], ["O", 0.7225, 0.659, 0.9914], ["O", 0.8371, 0.6321, 0.7064], ["La", 0.8259, 0.5516, 0.5191], ["O", 0.7032, 0.9825, 0.8266], ["O", 0.642, 0.7364, 0.2462], ["La", 0.6531, 0.3239, 0.5988], ["La", 0.6131, 0.8109, 0.9022], ["Zr", 0.786, 0.005, 0.4202], ["O", 0.8897, 0.9222, 0.3144], ["O", 0.3675, 0.205, 0.8096], ["O", 0.343, 0.309, 0.0251], ["O", 0.1057, 0.7461, 0.94], ["O", 0.1787, 0.7915, 0.5537], ["La", 0.2582, 0.2607, 0.6571], ["O", 0.9679, 0.6533, 0.1198], ["La", 0.5304, 0.0858, 0.7711], ["O", 0.4258, 0.8304, 0.344], ["La", 0.754, 0.2932, 0.2657], ["O", 0.889, 0.4228, 0.3548], ["O", 0.1559, 0.938, 0.0792], ["O", 0.574, 0.4109, 0.7698], ["O", 0.131, 0.1842, 0.0998], ["La", 0.2229, 0.3101, 0.2247], ["La", 0.2349, 0.1391, 0.9459], ["La", 0.3284, 0.8702, 0.9935], ["La", 0.0072, 0.8137, 0.4656], ["O", 0.4669, 0.584, 0.2912], ["La", 0.445, 0.4272, 0.4101], ["O", 0.9753, 0.0754, 0.9144], ["O", 0.3897, 0.0464, 0.6134], ["O", 0.4292, 0.2938, 0.5612], ["O", 0.4089, 0.034, 0.0797], ["La", 0.4888, 0.1216, 0.4589], ["O", 0.8669, 0.9608, 0.5631], ["La", 0.4804, 0.5805, 0.6924]]}, "structure_after_r2scan": {"lattice_angstrom": [[12.154, 0.025, 0.081], [0.025, 10.789, -0.242], [0.081, -0.242, 11.951]], "sites_fractional": [["La", 0.7381, 0.1065, 0.0107], ["La", 0.7195, 0.4272, 0.9135], ["O", 0.9945, 0.6454, 0.4869], ["O", 0.3741, 0.2269, 0.3196], ["La", 0.3348, 0.8398, 0.6565], ["O", 0.9906, 0.332, 0.3282], ["La", 0.2877, 0.7098, 0.3179], ["O", 0.9596, 0.8414, 0.0517], ["La", 0.9962, 0.3729, 0.7412], ["La", 0.0092, 0.0421, 0.1811], ["O", 0.4966, 0.776, 0.0464], ["O", 0.6288, 0.0785, 0.5925], ["La", 0.9223, 0.6795, 0.868], ["Zr", 0.0804, 0.9234, 0.9142], ["O", 0.8533, 0.3751, 0.5967], ["O", 0.3663, 0.5951, 0.5423], ["O", 0.2635, 0.6849, 0.1051], ["La", 0.2261, 0.5445, 0.8846], ["O", 0.5262, 0.7874, 0.6089], ["O", 0.9691, 0.8785, 0.795], ["Zr", 0.1031, 0.7377, 0.1042], ["O", 0.4842, 0.8992, 0.8316], ["O", 0.6313, 0.1303, 0.1725], ["O", 0.3527, 0.4342, 0.763], ["O", 0.3347, 0.6979, 0.7997], ["O", 0.8732, 0.1957, 0.1319], ["O", 0.0406, 0.1722, 0.675], ["O", 0.0907, 0.767, 0.2756], ["Zr", 0.4643, 0.3617, 0.8744], ["O", 0.579, 0.2329, 0.938], ["La", 0.4834, 0.2442, 0.1423], ["La", 0.9889, 0.3217, 0.0243], ["La", 0.9002, 0.0701, 0.7597], ["La", 0.5453, 0.9286, 0.1854], ["La", 0.5653, 0.7262, 0.411], ["La", 0.5223, 0.577, 0.1132], ["O", 0.6543, 0.4082, 0.109], ["O", 0.1372, 0.337, 0.8929], ["O", 0.1613, 0.3377, 0.5356], ["La", 0.6976, 0.8679, 0.6518], ["O", 0.7062, 0.8996, 0.0652], ["La", 0.1733, 0.5633, 0.5572], ["La", 0.8088, 0.744, 0.1622], ["O", 0.2244, 0.9723, 0.8451], ["O", 0.6183, 0.9598, 0.3715], ["O", 0.7508, 0.792, 0.4782], ["O", 0.5963, 0.3063, 0.3768], ["O", 0.0917, 0.554, 0.7393], ["O", 0.9117, 0.4721, 0.8931], ["La", 0.0068, 0.5403, 0.3055], ["La", 0.971, 0.211, 0.4883], ["O", 0.2003, 0.5043, 0.3539], ["O", 0.6107, 0.5244, 0.5295], ["O", 0.843, 0.2403, 0.88], ["O", 0.541, 0.5411, 0.905], ["O", 0.0802, 0.0744, 0.3683], ["O", 0.7938, 0.1736, 0.4121], ["O", 0.7605, 0.6468, 0.9905], ["O", 0.7612, 0.6879, 0.7352], ["La", 0.8101, 0.583, 0.5305], ["O", 0.7141, 0.9877, 0.8282], ["O", 0.6318, 0.7258, 0.2255], ["La", 0.6617, 0.2963, 0.5665], ["La", 0.6367, 0.7864, 0.9115], ["Zr", 0.7733, 0.9885, 0.4156], ["O", 0.876, 0.9223, 0.2976], ["O", 0.3741, 0.2024, 0.8326], ["O", 0.3869, 0.3873, 0.024], ["O", 0.1187, 0.7297, 0.9264], ["O", 0.1995, 0.7886, 0.5114], ["La", 0.2761, 0.2358, 0.6648], ["O", 0.0099, 0.5808, 0.1106], ["La", 0.5304, 0.0854, 0.7755], ["O", 0.4178, 0.8623, 0.3483], ["La", 0.7555, 0.3231, 0.2679], ["O", 0.8157, 0.5325, 0.3347], ["O", 0.1622, 0.9305, 0.0729], ["O", 0.5951, 0.3664, 0.748], ["O", 0.1327, 0.2249, 0.1366], ["La", 0.1861, 0.2763, 0.3215], ["La", 0.2419, 0.1612, 0.9783], ["La", 0.3403, 0.848, 0.9668], ["La", 0.0348, 0.863, 0.4536], ["O", 0.4475, 0.5804, 0.2937], ["La", 0.4368, 0.4203, 0.4218], ["O", 0.0238, 0.0942, 0.9506], ["O", 0.3686, 0.0433, 0.6157], ["O", 0.4412, 0.2765, 0.5635], ["O", 0.4003, 0.061, 0.0686], ["La", 0.4679, 0.0817, 0.4524], ["O", 0.8799, 0.9959, 0.5535], ["La", 0.4949, 0.5745, 0.6899]]}, "run_times": ["r²SCAN and HSE06 on the channel's crystal in our DFT code (8 atoms): 118 s on 16 vCPUs (AMD EPYC).", "melt, quench and vibrations of the glass with PET-MAD, 6 runs (92 atoms): 1,346 to 2,226 s each on 4 vCPUs (AMD EPYC).", "r²SCAN relaxation of the glass in our DFT code, 6 runs (92 atoms): 296 to 988 s each on 16 vCPUs (AMD EPYC, Intel Xeon).", "levels of the glass in our DFT code, once with HSE06 and twice with dielectric-dependent PBE0, 6 runs (92 atoms): 270 to 587 s each on 16 vCPUs (AMD EPYC, Intel Xeon).", "melt and quench of the insulator on the channel with PET-MAD, 10 runs (230 atoms): 666 to 1,127 s each on 16 vCPUs (AMD EPYC, Intel Xeon).", "r²SCAN relaxation of the stack in our DFT code, 10 runs (230 atoms): 322 to 1,044 s each on 16 vCPUs (AMD EPYC, Intel Xeon)."]}